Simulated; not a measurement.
{"formula": "Ca2InSbO6", "space_group": "P2_1/c", "property": "refractive index and optical absorption", "method": {"name": "r²SCAN by independent particles, moved to HSE06's gap, without excitons, local fields, phonons or spin–orbit coupling", "program": "dft", "known_error": "In our tests on 54 crystals with direct gaps over 1.2 eV, it missed the refractive index measured below the gap by 3% on average, while Abbe numbers were about a quarter too high, and absorption near the edge was often only half the measured."}, "notes": ["If p, d or f levels of Sb form a band edge, spin–orbit coupling mixes them, which can brighten a weak or forbidden transition, though not one that parity forbids, and can shrink the spread between polarisations.", "The remaining notes are on the crystal's structure and ground state.", "The gap in r²SCAN is typically 20 to 30% too narrow, by our tests."], "structure": {"cell": {"a": 5.521, "b": 5.712, "c": 9.638, "beta": 124.82}, "sites": [["Ca", "4e", 0.2336, 0.0548, 0.7485], ["In", "2a", 0, 0, 0], ["Sb", "2d", 0.5, 0, 0.5], ["O", "4e", 0.1559, 0.1899, 0.4479], ["O", "4e", 0.2557, 0.7121, 0.4407], ["O", "4e", 0.3677, 0.0422, 0.2613]], "relaxed_in": "r²SCAN", "starting_structure": "a calculated one from the Open Quantum Materials Database"}, "values": {"refractive_index_at_long_wavelengths": 1.91, "electronic_permittivity": 3.67, "refractive_index_at_589_nm": 1.95, "refractive_index_at_589_nm_by_polarisation": {"nearly perpendicular to the ab plane": 1.94, "along b": 1.95, "at 8° from a": 1.96}, "birefringence_at_long_wavelengths": 0.012, "birefringence_at_589_nm": 0.012, "abbe_number": 35, "onset_of_direct_absorption_at_1_per_μm_eV": 4.4, "onset_above_band_gap_eV": 0.3, "onset_of_direct_absorption_at_10_per_μm_eV": 4.87, "direct_absorption_at_589_nm_per_μm": 0, "efficiency_of_an_ideal_solar_cell_0.5_μm_thick_by_direct_absorption_percent": 0.0}, "ground_state": {"method": "r²SCAN", "program": "dft", "energy_above_hull_meV_per_atom": 0, "magnetic_order": "none"}, "notes_on_the_results": {"notes": ["Every transition is moved up by 0.92 eV, which makes the least direct gap 4.19 eV, as in HSE06. The band gap in HSE06 is 4.10 eV, and without phonons nothing is absorbed between the two.", "The transition across r²SCAN's least direct gap, at Γ, is forbidden or nearly so: its Kane energy 2|p|²/m is under 0.01 eV. The first transition at that point whose mean Kane energy is 1 eV or more lies 0.19 eV higher.", "Some polarisation reaches 1 per μm at 4.37 eV, and at 4.52 eV all of them do, a spread of 0.15 eV. The first polarisation lies perpendicular to the ab plane and the last along a, 89° apart.", "Up to 11 eV, the mean ε₂, smoothed, has a peak of 5.2 at 9.4 eV.", "The onsets share the error of HSE06's gap. In our tests on crystals other than halides to which it gave 4 to 6 eV, HSE06 missed 14 measured band gaps by 0.4 eV on average, nearly always too narrow, and 28 edges of absorption by as much, either way."]}, "run_times": {"this_property": ["HSE06 single point with band energies (20 atoms, 24 k-points, bands at 5 k-points): 29 s on 16 vCPUs (AMD EPYC).", "r²SCAN single point with independent-particle optics, 2 runs (20 atoms, 72 k-points): 27 s (1 k-point for the optics, 51 empty bands) and 6.1 min (76 empty bands) on 4 vCPUs (AMD EPYC).", "Together these used 34 vCPU-minutes."]}}